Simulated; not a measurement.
{"formula": "InSbS3", "space_group": "Pnma", "property": "Seebeck coefficient against doping and temperature", "of": {"carriers": "electrons"}, "method": {"name": "Boltzmann equation at a constant relaxation time, on r²SCAN's bands with spin–orbit coupling and without rVV10", "program": "The DFT code and BoltzTraP2 26.3.1", "known_error": "In our only tests with gaps over 1 eV in r²SCAN, on three oxides and TiCoSb, whose gaps reach 2.2 eV, it fell short of all 14 measured coefficients, typically by a third. Our checks add no k-points between the lines that a note describes, so a value can occasionally be off by several times what they show, above all where many bands cross near an edge, as in a supercell."}, "notes": ["Each mass is that of one parabolic band with as many electrons and the same conductivity or Seebeck coefficient.", "The values without an axis are for grains of all orientations side by side.", "While one sign of carrier conducts, the coefficient depends on how the relaxation time changes with energy, and not on its length. The second set of values has scattering in proportion to the density of states, which in doped crystals missed measurements by more, nearly always falling short, and sometimes had the wrong sign.", "The highest power factor is sought among the dopings of 10¹⁷ to 10²¹ per cm³ that give the coefficient the carriers' own sign, and leave the Fermi level within 0.5 eV of the gap.", "Doping only moves the Fermi level in the static crystal's bands, which is crude at 10²¹ per cm³. Phonon drag and polarons are left out, and whether the crystal can be so doped or so heated isn't calculated.", "The remaining notes are on the crystal's structure and ground state.", "The gap in r²SCAN+rVV10 is typically 20 to 30% too narrow, by our tests."], "caution": "The crystal's structure or ground state is in some doubt; see the notes after the results.", "structure": {"cell": {"a": 9.325, "b": 3.824, "c": 13.277}, "sites": [["In", "4c", 0.1526, 0.25, 0.0438], ["Sb", "4c", 0.0268, 0.25, 0.6505], ["S", "4c", 0.001, 0.25, 0.8833], ["S", "4c", 0.1587, 0.25, 0.484], ["S", "4c", 0.3094, 0.25, 0.2082]], "relaxed_in": "r²SCAN+rVV10", "starting_structure": "a calculated one from the Materials Project"}, "values": {"net_doping_per_cm3": [1e+18, 1e+19, 1e+20, 1e+21], "seebeck_coefficient_microvolt_per_K": {"300 K": [-458, -263, -96, -21], "600 K": [-543, -346, -160, -50], "900 K": [-595, -397, -207, -78]}, "seebeck_coefficient_with_scattering_by_density_of_states_microvolt_per_K": {"300 K": [-420, -226, -67, 8], "600 K": [-500, -303, -121, 7], "900 K": [-546, -348, -158, -4]}, "seebeck_coefficient_by_axis_microvolt_per_K": {"a": {"300 K": [-492, -295, -113, -14], "600 K": [-566, -368, -172, -52], "900 K": [-606, -408, -211, -87]}, "b": {"300 K": [-458, -263, -96, -24], "600 K": [-545, -348, -163, -53], "900 K": [-599, -402, -212, -80]}, "c": {"300 K": [-443, -248, -83, -2], "600 K": [-522, -325, -139, -23], "900 K": [-567, -370, -178, -57]}}, "conductivity_over_relaxation_time_1e18_per_ohm_m_s": {"300 K": [0.059, 0.59, 5.6, 39], "600 K": [0.056, 0.56, 5.4, 38], "900 K": [0.052, 0.52, 5.0, 37]}, "conductivity_over_relaxation_time_by_axis_1e18_per_ohm_m_s": {"a": {"300 K": [0.014, 0.14, 1.8, 9.9], "600 K": [0.017, 0.17, 1.8, 11], "900 K": [0.017, 0.17, 1.7, 12]}, "b": {"300 K": [0.13, 1.3, 12, 97], "600 K": [0.12, 1.2, 12, 94], "900 K": [0.12, 1.2, 11, 89]}, "c": {"300 K": [0.036, 0.35, 2.9, 11], "600 K": [0.03, 0.29, 2.6, 10], "900 K": [0.025, 0.24, 2.2, 10]}}, "undoped_seebeck_coefficient_microvolt_per_K": {"900 K": -583}, "undoped_seebeck_coefficient_with_scattering_by_density_of_states_microvolt_per_K": {"900 K": -920}, "undoped_seebeck_coefficient_by_axis_microvolt_per_K": {"a": {"900 K": -522}, "b": {"900 K": -720}, "c": {"900 K": -157}}, "undoped_conductivity_over_relaxation_time_1e18_per_ohm_m_s": {"900 K": 0.00056}, "undoped_conductivity_over_relaxation_time_by_axis_1e18_per_ohm_m_s": {"a": {"900 K": 0.00019}, "b": {"900 K": 0.0011}, "c": {"900 K": 0.00034}}, "undoped_carriers_of_each_sign_per_cm3": {"900 K": 8600000000000000.0}, "fermi_level_above_the_conduction_band_bottom_eV": {"300 K": [-0.07, -0.01, 0.09, 0.43], "600 K": [-0.2, -0.08, 0.07, 0.41], "900 K": [-0.35, -0.17, 0.03, 0.39]}, "conductivity_mass_in_electron_masses": {"300 K": [0.48, 0.48, 0.5, 0.72], "600 K": [0.5, 0.51, 0.52, 0.73], "900 K": [0.54, 0.54, 0.56, 0.76]}, "seebeck_mass_in_electron_masses": {"300 K": [0.76, 0.75, 0.74, 0.7], "600 K": [0.73, 0.73, 0.72, 0.85], "900 K": [0.73, 0.73, 0.73, 0.91]}, "highest_power_factor_over_relaxation_time_1e10_W_per_m_K2_s": {"300 K": 5.5, "600 K": 14, "900 K": 24}, "doping_at_that_power_factor_per_cm3": {"300 K": 5e+19, "600 K": 1e+20, "900 K": 2e+20}, "seebeck_coefficient_at_that_power_factor_microvolt_per_K": {"300 K": -141, "600 K": -147, "900 K": -148}, "gap_of_these_bands_eV": 1.66}, "ground_state": {"method": "r²SCAN+rVV10", "program": "dft", "energy_above_hull_meV_per_atom": 0, "magnetic_order": "none"}, "notes_on_the_results": {"notes": ["The bands have a gap of 1.66 eV, against a gap of 1.69 eV without spin–orbit coupling.", "The sums count the calculated bands' states within 1.2 eV of the band edges, with BoltzTraP2's limit on the Fermi function's argument (fd._FD_XMAX) set to 60. For the second set, our script finds the mean squared velocity at each energy in bins of 0.005 meV, on up to eight randomly shifted k-meshes.", "BoltzTraP2 interpolated the bands from 1,026 k-points that symmetry leaves distinct, and misses further points near the edges by about 1 meV. The crystal's lattice planes lie up to 13.3 Å apart, so each k-point near a band edge was put on a line of 16 across the zone, at right angles to those planes. As a check, the sums were repeated with lines of half as many, and with a Fourier series that is smoother from one line to the next, each time with other random shifts. That changes the given tables of Seebeck coefficients and conductivities by 5% or less, with a coefficient's size taken as at least 86 μV/K and at most 500.", "The undoped values hang on the gap, and the coefficient above all on the assumption that electrons and holes have the same relaxation time. At 900 K they hold only for a perfect crystal, since a real one's defects can outnumber so few carriers. At 300 and 600 K so few carriers cross the gap that they aren't given.", "The remaining notes are on the crystal's structure and ground state.", "Learned potentials relaxed some other structures of this formula and put them higher, and DFT didn't calculate them, so one may still be lower."]}, "run_times": {"this_property": ["r²SCAN single point, 2 runs (20 atoms): 11 s (20 k-points) and 27 s (84 k-points) on 4 vCPUs (AMD EPYC).", "r²SCAN single point with band energies, 2 runs (20 atoms, 20 k-points): 8 s (bands at 24 k-points) and 14 s (bands at 67 k-points) on 16 vCPUs (AMD EPYC).", "r²SCAN+SOC single point with band energies, 8 runs (20 atoms, 20 k-points): from 24 s (bands at 24 k-points) to 4.1 min (bands at 180 k-points) on 16 vCPUs, summing to 18 min.", "BoltzTraP2, band interpolation and Boltzmann transport, 3 runs (20 atoms, 21 bands): from 18 s (530 irreducible k-points) to 31 s (1,026 irreducible k-points) on 4 vCPUs (AMD EPYC), summing to 80 s.", "Together these used 5.0 vCPU-hours."]}}